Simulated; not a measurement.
{"formula": "PaUO5", "space_group": "C2/c", "property": "orbital make-up of the electronic states", "method": {"name": "r²SCAN, with Löwdin's projections of the states", "program": "our DFT code", "known_error": "In our tests on 61 crystals, our DFT code and VASP agreed within 0.05 eV on a centre and 1 point on a share nine times in ten, but another choice of orbitals often changes a share by 10 to 60% of itself, and typically moves a centre by 0.1 eV, or by 0.3 for an early metal's d and 0.7 for a metal's p."}, "notes": ["Our DFT code projects the states on free atoms' orbitals, made orthogonal by Löwdin's method, and our own script averages over energy, so counts and shares are approximate.", "A shell's centre is the mean energy of the middle 80% of its filled states, over all its element's atoms, and its marks are the means around their 10% and 90% points. Its count includes its share of the bonds, so a formally empty shell has one too.", "What a shell has below the lowest energy that is counted, as in the 2s bands of N, O and F, is left out, so its count can be short.", "Energies are from the valence-band top, and states are counted down to −12 eV. A shell may have gaps between its marks, so its centre is a mean and needn't be a level. Weight in a distant band can pull a mark far out, and the centre too.", "In reality the 5f states of Pa and U are much changed by spin–orbit coupling and by correlation, which are left out, so their figures are only a rough guide.", "The shares of the highest filled and the lowest empty state are means over any states that are degenerate with them. Those within 0.3 eV can differ, since a flatter band nearby can outweigh that state.", "The rest of the states lies in shells that aren't named, such as most elements' outer s, or in no orbital, as between the atoms. Most metals' empty p shells aren't projected on, so their neighbours' counts and shares take in part of that weight.", "The d shells of Pa and U are wide enough to take in part of the neighbours' states, so their weight in the filled states can be too high.", "The remaining notes are on the crystal's structure and ground state.", "Few compounds of Pa have been made, so a missing competing phase is likelier than usual.", "A partly filled 5f shell has several states in r²SCAN, and a calculation can end in one that is up to 0.1 eV per atom above the lowest, with another gap and another ranking of the magnetic orders.", "The ground state's moments on uranium are the spins alone, without the orbital moments that spin–orbit coupling brings. The real moments on uranium, and their order, may be quite different, or they may vanish.", "r²SCAN puts the filled 5f levels of uranium too high and the empty ones too low, so the real gap may be much wider than r²SCAN's, as it was by 1.5 to 2 eV in our tests of three dioxides.", "With spin–orbit coupling a gap in r²SCAN is usually too narrow, so it needn't be nearer the real one than the gap without.", "r²SCAN can choose the wrong magnetic order, or give one to a crystal that really has none."], "values": {"filled_shells": {"Pa 6d": {"electrons_per_atom": 1.5, "centre_eV": -4.53, "lower_mark_eV": -5.7, "upper_mark_eV": -3.2}, "Pa 5f": {"electrons_per_atom": 1.5, "centre_eV": -3.27, "lower_mark_eV": -4.6, "upper_mark_eV": -2.2}, "U 6d": {"electrons_per_atom": 1.5, "centre_eV": -4.74, "lower_mark_eV": -5.9, "upper_mark_eV": -3.3}, "U 5f": {"electrons_per_atom": 2.6, "centre_eV": -2.09, "lower_mark_eV": -4.5, "upper_mark_eV": 0.0}, "O 2p": {"electrons_per_atom": 4.5, "centre_eV": -3.73, "lower_mark_eV": -5.4, "upper_mark_eV": -2.4}}, "shares_within_0.3_eV_of_the_valence_band_top_percent": {"U 5f": 98, "O 2p": 1}, "shares_within_0.3_eV_of_the_conduction_band_bottom_percent": {"U 5f": 58, "Pa 5f": 36, "O 2p": 3, "Pa 6d": 1, "the rest": 1}, "shares_of_the_highest_filled_state_percent": {"U 5f": 98, "O 2p": 1}, "shares_of_the_lowest_empty_state_percent": {"U 5f": 58, "Pa 5f": 40, "O 2p": 1, "Pa 6d": 1, "the rest": 1}}, "structure": {"cell": {"a": 9.25, "b": 6.777, "c": 7.999, "beta": 115.33}, "sites": [["Pa", "4e", 0, 0.465, 0.25], ["U", "4a", 0, 0, 0], ["O", "4e", 0, 0.1133, 0.25], ["O", "8f", 0.0085, 0.3054, 0.9615], ["O", "8f", 0.2399, 0.4738, 0.3653]], "relaxed_in": "r²SCAN", "starting_structure": "a calculated one from the Alexandria database"}, "ground_state": {"method": "r²SCAN", "program": "our DFT code", "energy_above_hull_meV_per_atom": 11, "magnetic_order": "antiferromagnetic"}, "run_times": {"this_property": ["Our DFT code, r²SCAN single point with density of states (28 atoms, 60 k-points, 528-point k-mesh for the density of states, spin-polarised): 8.4 min on 16 vCPUs (Intel Xeon)."]}}